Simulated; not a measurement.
{"material": "AlN with Sc on 50% of the cation sites, as a (0001) film at 0% biaxial strain", "series": ["AlN with n Sc on cation sites, in a cell of 48 formula units, as a film at 0% strain: the number n changes", "AlN with 24 Sc on cation sites, in a cell of 48 formula units, as a film: the strain changes"], "method": "Plane-wave PAW DFT in our DFT code, with static nuclei, in a neutral periodic cell of 48 formula units, Al24Sc24N48. Structures were searched with the learned potential PET-MAD, which also proposed the steps, and relaxed on r²SCAN+rVV10's forces at the k-point (¼, ¼, ¼). Values in r²SCAN, PBEsol and LDA are each relaxed again in that functional, on its own lattice, and HSE06's are single points on the r²SCAN+rVV10 structures. Energies, gaps and charges are taken on four k-points that include Γ, after a search for lower electronic states, which also tries spin in the main method, and in the others if the gap is narrow. A gap is between the last filled and the first empty level there, a defect's included. The smooth cutoff is centred at 570 eV, or 510 eV in HSE06. The film is a bulk cell with no surfaces, whose plane is held at this strain from the same composition's stress-free wurtzite phase (positive is tensile). Its height is free. The cations are in one fixed quasi-random arrangement. VASP 6.6.1 repeated the r²SCAN+rVV10 points at (¼, ¼, ¼) and 600 eV. Coordinations are Hoppe's effective ones, with their weighted bond lengths. The dopants' and vacancies' sites aren't searched again in the reversed state, so it can differ in energy. Uniform reversal is a climbing elastic band on which the columns of atoms along c are held in step. The atoms are otherwise free. A barrier is its top over the starting state. That top wasn't tested for a second unstable direction, so a lower way may lie beside it. The polarisation is half the charge that a reversal moves along c, by Berry phases. Those phases, and the images' and the reversed state's energies, are at (¼, ¼, ¼). The steepest slope is the field along c at which the band's own path would run downhill throughout. Nothing is relaxed in a field, so it only estimates the intrinsic coercive field. Real films switch by nuclei and moving walls, at lower fields. The free path holds no atoms, and its barrier depends on the cell's size. It was searched with PET-MAD, on which its way between the saddles rests. The other methods have only the saddle that is highest in the main one.", "known_errors": ["The checks against measurements give mean differences, for r²SCAN+rVV10 unless another method is named. Our marks were set beforehand. A value's is in brackets, and changes between compositions or stresses have to be within 50% of their size, with 80% going the right way.", "The polarisation, against the remanent one of AlScN, AlBN, AlYN, AlGdN, GaScN and ZnMgO films: 7% off on 15 values (mark 10%); the changes are 37% off; 6 of 6 go the right way. This met our marks.", "The steepest slope of a uniform reversal's energy against its polarisation, in stress-free cells, against alloy films' coercive fields: 4.0 times as large on 9 values (mark 50%). This missed our marks. In clamped AlScN it's 6 times. Films switch by nuclei and moving walls.", "That slope's relative changes, against those of coercive fields: the changes are 39% off; 12 of 14 go the right way. This met our marks.", "Barriers have no measured values. Other dopants weren't checked, nor the effects of vacancies.", "VASP's r²SCAN+rVV10 differs by 1% on 6 barriers (of 228 meV per formula unit on average).", "In undoped crystals, on 24 barriers (of 409 meV per formula unit on average), the differences from the RPA are 3% for r²SCAN+rVV10, 4% for r²SCAN, 8% for PBEsol, 4% for LDA and 2% for HSE06.", "The free path is searched twice, the second time harder, and the lower sound one is kept. ", "Our DFT code warns that the Berry phases' mesh is coarse, but 2×2×4 k-points changed 7 polarisations by 0.2% at most.", "Another quasi-random arrangement of the dopants changed 12 uniform barriers by 4% on average, and 19 meV per formula unit at most."], "doubts": ["Some of these results are doubtful; see the notes after them."], "starting_state": {"r²SCAN+rVV10": {"a_A": 3.385, "c_A": 4.816, "c_over_a": 1.423, "mean_u": 0.4207, "least_and_most_buckling_of_a_column_A": [0.19, 0.52], "volume_per_cation_site_A3": 23.89, "by_element": {"Al": {"coordination": 3.9, "bond_A": 1.914, "bader_charge_e": 2.49}, "Sc": {"coordination": 4.1, "bond_A": 2.097, "bader_charge_e": 1.88}, "N": {"coordination": 3.8, "bond_A": 1.985, "bader_charge_e": -2.19}}, "mean_stress_in_the_plane_GPa": 0.0}, "gap_eV": {"r²SCAN+rVV10": 2.78, "HSE06": 3.6}}, "uniform_reversal": {"by the layered hexagonal structure": {"motion": "Each buckled layer flattens, and buckles the other way.", "barrier_meV_per_formula_unit": {"r²SCAN+rVV10": 76.8, "r²SCAN": 100.6, "HSE06": 77.0, "r²SCAN+rVV10 in VASP": 75.1}, "polarisation_uC_per_cm2": {"r²SCAN+rVV10": 80.2, "r²SCAN": 86.4}, "steepest_slope_as_a_field_there_and_back_MV_per_cm": {"r²SCAN+rVV10": [10.2, 9.8], "r²SCAN": [12.2, 11.7]}, "reversed_state's_energy_meV_per_formula_unit": {"r²SCAN+rVV10": 2.0, "r²SCAN": 2.4}, "r²SCAN+rVV10": {"anions'_mean_travel_against_the_cations_A": 0.759, "effective_charge_of_an_anion_over_that_travel_e": -3.15, "images": {"charge_switched_uC_per_cm2": [0.0, 7.2, 15.4, 25.3, 38.5, 57.2, 79.9, 102.0, 120.5, 134.0, 144.3, 152.9, 160.3], "energy_meV_per_formula_unit": [0.0, 4.2, 14.9, 29.9, 48.4, 67.4, 76.2, 68.0, 49.9, 31.8, 16.8, 6.1, 2.0], "largest_force_left_eV_per_A": 0.03}}, "top": {"r²SCAN+rVV10": {"a_A": 3.385, "c_A": 4.458, "c_over_a": 1.317, "mean_u": 0.4994, "least_and_most_buckling_of_a_column_A": [0.0, 0.01], "volume_per_cation_site_A3": 22.11, "by_element": {"Al": {"coordination": 3.9, "bond_A": 1.915, "bader_charge_e": 2.51}, "Sc": {"coordination": 4.6, "bond_A": 2.085, "bader_charge_e": 1.86}, "N": {"coordination": 4.1, "bond_A": 1.99, "bader_charge_e": -2.19}}, "mean_stress_in_the_plane_GPa": -14.9}, "gap_eV": {"r²SCAN+rVV10": 1.28, "HSE06": 2.03}}}}, "lowest_free_path_found": {"search": "PET-MAD relaxed 10 paths, towards 1 reversed state. The one that was kept, by its r²SCAN+rVV10 top, began as the route by the layered hexagonal structure, taken by single columns. It has 14 high summits in PET-MAD, of which r²SCAN+rVV10 refined 1.", "barrier_meV_per_formula_unit": {"r²SCAN+rVV10": 37.8, "r²SCAN": 42.4, "HSE06": 36.4, "r²SCAN+rVV10 in VASP": 37.5}, "r²SCAN+rVV10": {"barrier_eV_per_cell": 1.81, "barrier_over_the_lowest_uniform_one": 0.49, "columns_at_the_top": {"under a fifth of the way": 8, "on their way": 5, "over four fifths of the way": 11}}, "top": {"r²SCAN+rVV10": {"a_A": 3.385, "c_A": 4.739, "c_over_a": 1.4, "mean_u": 0.5099, "least_and_most_buckling_of_a_column_A": [-0.49, 0.46], "volume_per_cation_site_A3": 23.51, "by_element": {"Al": {"coordination": 3.9, "bond_A": 1.903, "bader_charge_e": 2.5}, "Sc": {"coordination": 4.3, "bond_A": 2.1, "bader_charge_e": 1.88}, "N": {"coordination": 3.8, "bond_A": 1.979, "bader_charge_e": -2.19}}, "mean_stress_in_the_plane_GPa": -4.2}, "gap_eV": {"r²SCAN+rVV10": 2.06, "HSE06": 2.86}}}, "changes": {"from": "AlN with Sc on 50% of the cation sites, stress-free", "the barrier to uniform reversal by the layered hexagonal structure, in meV per formula unit": {"r²SCAN+rVV10": 59.7, "r²SCAN": 75.7, "HSE06": 60.5, "methods_agree_on_the_sign": "yes among these, but the wurtzite phase isn't kept in PBEsol and LDA", "note": "The other case's record lists a doubt on this."}, "the barrier on the lowest free path found, in meV per formula unit": {"r²SCAN+rVV10": 25.0, "HSE06": 24.2, "methods_agree_on_the_sign": "yes among these, but the wurtzite phase isn't kept in PBEsol and LDA, and there is no value in r²SCAN", "note": "In the other case the free path's top may not be its true saddle. Its record lists a further doubt on this."}, "the polarisation that reverses by the layered hexagonal structure, in μC/cm²": {"r²SCAN+rVV10": 0.9, "r²SCAN": 0.5, "methods_agree_on_the_sign": "yes among these, but the wurtzite phase isn't kept in PBEsol and LDA", "note": "The other case's record lists a doubt on this."}}, "r²SCAN+rVV10_structure_at_the_top_by_the_layered_hexagonal_structure": {"cell_A": [[10.154, 0.0, 0.0], [0.0, 11.725, 0.0], [0.0, 0.0, 8.916]], "fractional_positions": {"Al": "0.9987 0.0097 0.9751; 0.1581 0.2451 0.9745; 0.9953 0.0058 0.4838; 0.1590 0.2485 0.4855; 0.9924 0.1744 0.7248; 0.1528 0.4125 0.7257; 0.9964 0.6657 0.2363; 0.9901 0.4956 0.4823; 0.9936 0.6577 0.7224; 0.3379 0.1736 0.2342; 0.4989 0.4140 0.2356; 0.5070 0.2516 0.4828; 0.5092 0.9203 0.2325; 0.5104 0.9205 0.7287; 0.8345 0.2503 0.9746; 0.6766 0.0009 0.4826; 0.8323 0.2506 0.4868; 0.6731 0.1663 0.7262; 0.8316 0.4143 0.7250; 0.6687 0.4962 0.9754; 0.8363 0.9110 0.2371; 0.6715 0.4978 0.4856; 0.8346 0.7458 0.4816; 0.6749 0.6633 0.7274", "Sc": "0.9977 0.1641 0.2337; 0.1589 0.4087 0.2330; 0.9914 0.4937 0.9756; 0.1570 0.7555 0.9797; 0.1651 0.9260 0.2322; 0.1535 0.7511 0.4805; 0.1652 0.9256 0.7280; 0.3398 0.0074 0.9822; 0.5062 0.2527 0.9817; 0.3445 0.0093 0.4793; 0.3321 0.1767 0.7280; 0.5082 0.4181 0.7265; 0.3283 0.4907 0.9790; 0.5050 0.7487 0.9763; 0.3313 0.6656 0.2317; 0.3286 0.4885 0.4812; 0.5085 0.7533 0.4840; 0.3292 0.6656 0.7292; 0.6792 0.0010 0.9799; 0.6666 0.1629 0.2382; 0.8246 0.4169 0.2345; 0.8368 0.7485 0.9791; 0.6695 0.6637 0.2332; 0.8384 0.9148 0.7230", "N": "0.9864 0.9954 0.2355; 0.1753 0.2373 0.2359; 0.9942 0.1683 0.4844; 0.1456 0.4088 0.4809; 0.9978 0.0180 0.7232; 0.1489 0.2546 0.7235; 0.9951 0.1698 0.9739; 0.1571 0.4005 0.9784; 0.9936 0.5095 0.2332; 0.1528 0.7500 0.2323; 0.9862 0.6554 0.4832; 0.1597 0.9299 0.4798; 0.9940 0.4958 0.7240; 0.1488 0.7482 0.7271; 0.9995 0.6609 0.9756; 0.1583 0.9328 0.9802; 0.3548 0.0118 0.2319; 0.4940 0.2556 0.2364; 0.3347 0.1865 0.4825; 0.5140 0.4119 0.4823; 0.3491 0.9999 0.7283; 0.5166 0.2461 0.7278; 0.3230 0.1796 0.9778; 0.5103 0.4230 0.9781; 0.3380 0.4895 0.2325; 0.5001 0.7618 0.2319; 0.3308 0.6650 0.4816; 0.5186 0.9250 0.4845; 0.3171 0.4883 0.7279; 0.5157 0.7538 0.7290; 0.3286 0.6655 0.9775; 0.5080 0.9185 0.9761; 0.6750 0.9868 0.2366; 0.8317 0.2502 0.2359; 0.6702 0.1652 0.4849; 0.8301 0.4128 0.4860; 0.6670 0.0063 0.7253; 0.8311 0.2523 0.7238; 0.6810 0.1708 0.9790; 0.8183 0.4068 0.9731; 0.6510 0.4943 0.2354; 0.8443 0.7529 0.2366; 0.6790 0.6588 0.4818; 0.8376 0.9131 0.4800; 0.6808 0.5053 0.7248; 0.8352 0.7384 0.7238; 0.6711 0.6523 0.9786; 0.8525 0.9198 0.9788"}}, "notes_on_the_results": {"doubts": ["In PBEsol the stress-free wurtzite phase wasn't kept, so it has no film.", "In LDA the stress-free wurtzite phase wasn't kept, so it has no film."]}, "run_times": ["one route's r²SCAN+rVV10 relaxations and elastic bands in our DFT code, with starts and steps from PET-MAD (96 atoms): 568 s on 8 vCPUs (AMD EPYC).", "a search for paths with PET-MAD, and its r²SCAN+rVV10 saddles in our DFT code, 2 runs (96 atoms): 2,478 to 4,268 s each on 16 vCPUs (AMD EPYC).", "r²SCAN+rVV10 single points in our DFT code, with a search for lower electronic states and Bader charges (96 atoms): 258 s on 16 vCPUs (AMD EPYC).", "the phases, bands and saddle relaxed again in r²SCAN, in our DFT code, with steps from PET-MAD (96 atoms): 525 s on 8 vCPUs (AMD EPYC).", "r²SCAN single points in our DFT code, with a search for lower electronic states (96 atoms): 204 s on 16 vCPUs (Intel Xeon).", "the phases, bands and saddle relaxed again in PBEsol, in our DFT code, with steps from PET-MAD (96 atoms): 68 s on 8 vCPUs (AMD EPYC).", "the phases, bands and saddle relaxed again in LDA, in our DFT code, with steps from PET-MAD (96 atoms): 73 s on 8 vCPUs (AMD EPYC).", "HSE06 single points in our DFT code, with a search for lower electronic states (96 atoms): 63 s on one H200.", "r²SCAN+rVV10 single points in our DFT code, with a search for lower electronic states and Berry phases (96 atoms): 364 s on 16 vCPUs (Intel Xeon).", "r²SCAN single points in our DFT code, with a search for lower electronic states and Berry phases (96 atoms): 292 s on 16 vCPUs (AMD EPYC)."]}